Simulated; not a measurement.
{"formula": "Mo2Se3S", "space_group": "P-6m2", "property": "point defect", "of": {"defect": "S vacancy"}, "method": {"name": "DD-RSH-CAM supercell at one k-point, with the atoms held where r²SCAN+rVV10 left them after a search in PBEsol, and corrected for its size", "program": "VASP 6.6.1, with our DFT code for the band gap and the permittivities, and pydefect 0.10.1 for the correction", "known_error": "Seven anion vacancies' levels were 0.2 eV from measured ones on average."}, "caution": "Some of these results are doubtful; see the notes after them.", "values": {"stable_charges": null, "transition_levels": null}, "structure": {"cell": {"a": 3.27, "c": 25.868}, "sites": [["Mo", "1a", 0, 0, 0], ["Mo", "1b", 0, 0, 0.5], ["Mo", "2h", "1/3", "2/3", 0.2456], ["Se", "2g", 0, 0, 0.1811], ["Se", "2g", 0, 0, 0.3102], ["Se", "2h", "1/3", "2/3", 0.4355], ["S", "2h", "1/3", "2/3", 0.059]], "relaxed_in": "r²SCAN+rVV10", "starting_structure": "a calculated one from the Alexandria database"}, "ground_state": {"method": "r²SCAN+rVV10", "program": "our DFT code", "energy_above_hull_meV_per_atom": 9, "magnetic_order": "none"}, "notes_on_the_results": {"notes": ["Charges from +2 to −2 were calculated, in a supercell of 108 atoms whose images lie 9.8 Å apart. There, at one mean-value k-point, away from Γ, VASP relaxed nine defect structures with PBEsol, and then, with r²SCAN+rVV10, the best at each charge that the defect held. A relaxation stops, often at its first step in the second functional, once it is predicted to gain under 4 meV more in the first or 8 meV in the second, and that gain is counted. One that runs out of steps may have up to 50 meV left. The size correction (after Kumagai and Oba) uses a static permittivity taken as 6.6 to 16.1 by axis. In our DFT code's perturbation theory with r²SCAN a polar vibration is too near zero in frequency to fix the permittivity, and that vibration is taken as real and very soft.", "VASP then ran DD-RSH-CAM on two of the defect's structures and on the perfect cell, with the atoms held. Those are the states that were stable in r²SCAN or might become so, and the hybrid hasn't tested any other charge. The valence-band top is the perfect cell's highest level, moved by r²SCAN's step from its k-point to the true top, and the gap of 0.8 eV is DD-RSH-CAM's by our DFT code. DD-RSH-CAM's share of exact exchange falls from 100% at short range to 8% at long range, which is the inverse of the crystal's electronic permittivity, and is half way between at 0.4 Å. Where a band edge is made of d levels whose shell isn't full, DD-RSH-CAM's gap can be far too wide: by 1 to 3 eV in the monoxides from MnO to NiO (Liu et al., 2020, J. Phys.: Condens. Matter 32, 015502). In our tests it is 0.7 eV too wide in TiO₂, whose shell is empty, and in LiCoO₂, whose cobalt has no moment, it is 6.5 eV where HSE06 gives 4.2.", "Its levels in DD-RSH-CAM aren't settled, since not every run finished soundly.", "Counting from the valence-band top, the study from r²SCAN+rVV10's energies, in HSE06's gap of 0.7 eV, has no level in the gap.", "These further numbers aren't settled. DD-RSH-CAM has only a state at a charge of 0, and so no level.", "The remaining notes are on the crystal's structure and ground state.", "The crystal's relaxation began in space group P3m1 with 12 atoms in the primitive cell, and ended within 0.03 Å of the higher symmetry of space group P-6m2.", "In r²SCAN+rVV10, a gap as narrow as this crystal's is often half the real one, or less."]}, "run_times": {"this_property": ["Our DFT code, r²SCAN DFPT permittivity and Born charges with their ground state (12 atoms, 288 k-points, further k-points of its own for the field's response): 52 s on 16 vCPUs (AMD EPYC).", "Our DFT code, RPA@r²SCAN dielectric matrix at one q-point with its ground state (12 atoms, 9 k-points, 1,000 empty bands, 150 eV screening cutoff): 63 s on 16 vCPUs (AMD EPYC).", "Our DFT code, DD-RSH-CAM single point, 2 runs (12 atoms, 128 k-points): 1.9 to 2.5 min each on 16 vCPUs (AMD EPYC).", "Our DFT code, DD-RSH-CAM's screened stand-in single point with band energies (12 atoms, 128 k-points, bands at 1 k-point): 2.7 min on 16 vCPUs (AMD EPYC).", "Our DFT code, r²SCAN single point, 2 runs (12 atoms): 7 s (49 k-points) and 17 s (288 k-points) on 4 vCPUs (AMD EPYC).", "Our DFT code, r²SCAN single point with band energies (12 atoms, 200 k-points, bands at 79 k-points): 16 s on 16 vCPUs (AMD EPYC).", "Our DFT code, r²SCAN single point with band energies, 2 runs (12 atoms): 17 s (162 k-points, bands at 4 k-points) and 21 s (200 k-points, bands at 27 k-points) on 4 vCPUs (AMD EPYC).", "Our DFT code, HSE06 single point with band energies (12 atoms, 128 k-points, bands at 1 k-point): 90 s on 16 vCPUs (AMD EPYC).", "Our DFT code, HSE06 single point (12 atoms, 128 k-points): 58 s on 16 vCPUs (AMD EPYC).", "Our DFT code, r²SCAN DFPT Γ-point phonons, permittivity and Born charges with their ground state (12 atoms, 288 k-points, further k-points of its own for the field's response): 91 s on 16 vCPUs (AMD EPYC).", "pydefect, finite-size charge corrections, 9 runs: 2 to 4 s each on 4 vCPUs, summing to 25 s.", "Its runs, timed or not, include those on the perfect crystal, and the semilocal search for the defect's structures."]}}